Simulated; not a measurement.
{"material": "amorphous SiO₂/largely crystalline HfO₂ with an oxide layer of 50% Mg and 50% Ti", "family": "dipole layers between amorphous silica and largely crystalline hafnia", "design": {"dopant": "Mg", "codopant": "Ti", "share": 50}, "added_cations_1e14_per_cm2": {"Mg": 3.63, "Ti": 3.63}, "method": "Learned potentials made this structure. NEP89 quenched the two films, and PET-MAD relaxed them, and then, with every mass set to 25 u, melted the middle of the stack at 5000 K, held it at 3200 K for 4.5 ps, cooled it to 1400 K in 9 ps and then to 100 K, and relaxed it. r²SCAN at 500 eV (PAW, Γ point, dipole correction) then relaxed it for up to 12 steps, towards 0.12 eV/Å. Atoms tagged 0 stayed where the potentials put them, and those tagged 2 moved as one body. The undoped stacks' and crystalline oxides' values were calculated beforehand in the DFT code, with the same PAW files. A threshold shift is the vacuum step of a blank, which is the same stack with a layer of HfO₂, less this stack's.", "check_against_measurements": "This method missed its check: for six elements, differences between mean shifts were 0.32 V off, where 0.25 was allowed and predicting no change gives 0.44. That supports a large change's direction, and not its size. The other quantities are unchecked. Measured with Ti alone, in other stacks: about +0.25 V for 1 nm of its oxide (Maeng et al., Applied Physics Letters 96, 082905, 2010).", "limits": "There is no silicon channel, gate metal or fixed charge, and the layer was put at the interface by hand. The potentials have no explicit long-range electrostatics. PET-MAD's energies favour large dipoles more than r²SCAN's do, so it probably exaggerates differences between layers. The slab's free faces can set its gap. The melt's height is fixed by an assumed volume for each oxide, which the added thickness mostly repeats.", "note": "This is one small glass. Its step scatters from glass to glass by 0.6 to 1.2 V, depending on the layer, so only the mean of many is a prediction. A state's shares are as the DFT code divides it among the atoms, and another division would give other shares.", "zero_of_the_shifts": "The blank only adds HfO₂ to HfO₂, which should shift nothing, yet its vacuum step lies 0.26 ± 0.05 V from that of the stack with no layer, for an unknown cause. So the zero of these shifts is unsure by about that much, and those from the blank were mostly more negative than the measured ones. This layer's mean shift is negative from the blank and positive from the stack with no layer, so the calculation doesn't show which way it moves a threshold.", "threshold_shift_of_all_cells_V": {"mean": -0.203, "standard_error": 0.084, "cells": 128, "mean_from_the_stack_with_no_layer": 0.062}, "r2SCAN": {"vacuum_step_hafnia_less_silica_eV": -2.232, "slab_gap_eV": 2.838, "highest_filled_state_shares": {"O": 0.94, "Si": 0.04, "Hf": 0.0, "Mg": 0.01, "Ti": 0.01}, "lowest_empty_state_shares": {"O": 0.2, "Si": 0.01, "Hf": 0.02, "Mg": 0.01, "Ti": 0.76}, "threshold_shift_V": -0.153, "largest_force_left_eV_per_angstrom": 0.482, "dopants": {"Mg": {"effective_coordination_number": 4.46, "oxygen_bond_angstrom": 2.044, "share_of_its_oxygens_on_Si": 0.38, "share_of_its_oxygens_on_Hf": 0.56}, "Ti": {"effective_coordination_number": 4.21, "oxygen_bond_angstrom": 1.871, "share_of_its_oxygens_on_Si": 0.53, "share_of_its_oxygens_on_Hf": 0.41}}, "Si_O_Si_bridges": 40, "oxygens_on_one_Si": 16, "O_O_bonds": 0}, "structure_from_the_learned_potentials": {"cell_angstrom": [10.5, 10.5, 29.0], "elements": "O Si Si Si O O O Si O O O Si Si O Si O Si Si Si O Si O O Si O O O Si Si O O O O O Si O O Si O O Si O O O O Si O O Si O O O O Si O Si O O O Si Si O O Si O O O O O O O O Hf O O Hf O O O O Hf O O Hf Hf O Hf O O O Hf O Hf O O O O O Hf O Hf O O O Hf O O Hf O O Hf Hf O O Hf O O O O Hf Hf O O O O Hf O Hf O O Hf O O O Hf O O O Hf O Hf O O Hf O O Mg O Ti Ti O Ti O Mg Ti O O Mg O Mg O O O O", "tags": "11100011111001000110111001011001110001011000001100101011000001110010000121212211121221122211111221212111221211112122221122111122221211222222112111111111111111111111", "positions_angstrom": [[4.21, 5.462, 12.13], [5.43, 4.868, 11.198], [6.345, 7.345, 9.463], [1.159, 3.825, 6.241], [6.919, 7.622, 6.257], [6.469, 1.469, 6.478], [10.268, 4.384, 10.272], [10.287, 4.936, 11.818], [4.462, 1.328, 13.882], [7.742, 2.217, 10.937], [2.69, 10.02, 13.262], [8.874, 3.632, 6.566], [10.361, 4.846, 8.742], [9.218, 3.914, 12.523], [3.841, 4.795, 6.045], [1.033, 4.197, 7.828], [7.846, 0.888, 7.155], [8.104, 0.743, 10.337], [4.194, 9.427, 10.342], [4.77, 3.497, 5.646], [10.124, 6.257, 15.924], [9.734, 0.816, 10.301], [7.468, 10.091, 11.201], [8.081, 8.376, 7.14], [1.217, 0.791, 8.478], [9.673, 6.408, 12.158], [1.856, 8.238, 7.658], [7.327, 9.638, 16.958], [0.438, 0.018, 9.656], [8.982, 2.022, 6.86], [10.392, 9.069, 9.11], [6.36, 6.094, 10.551], [4.386, 0.235, 11.316], [7.646, 7.56, 13.889], [2.26, 1.358, 7.375], [3.602, 4.779, 7.644], [3.718, 9.927, 8.868], [2.84, 5.1, 12.987], [2.317, 4.683, 5.452], [1.669, 3.15, 17.808], [7.826, 3.042, 12.316], [7.567, 8.204, 8.7], [1.594, 2.268, 6.226], [10.159, 4.002, 5.615], [4.715, 6.122, 5.723], [6.066, 3.047, 6.529], [5.205, 9.316, 13.338], [5.474, 8.486, 10.194], [0.318, 7.854, 8.134], [0.245, 6.421, 8.908], [1.479, 10.408, 10.893], [8.157, 9.908, 6.599], [2.132, 1.636, 15.614], [4.162, 3.597, 8.586], [3.132, 3.784, 13.879], [4.264, 0.058, 12.938], [7.372, 3.883, 6.004], [3.384, 2.216, 8.187], [7.768, 0.681, 8.741], [3.17, 9.232, 7.492], [5.41, 7.195, 6.733], [4.47, 4.029, 10.126], [4.772, 2.796, 16.433], [1.923, 9.304, 11.956], [5.585, 6.609, 8.248], [2.811, 0.039, 6.598], [6.483, 4.028, 12.147], [9.612, 7.793, 7.013], [8.996, 4.578, 7.889], [4.389, 8.449, 6.801], [5.712, 3.369, 8.101], [7.905, 2.067, 13.646], [4.192, 0.025, 23.119], [4.287, 4.633, 19.083], [5.665, 0.026, 21.734], [5.709, 0.169, 19.365], [2.9, 8.782, 23.491], [8.185, 7.024, 21.54], [0.42, 6.917, 17.215], [0.045, 0.201, 15.489], [2.279, 6.361, 15.982], [8.188, 3.525, 21.541], [1.49, 8.674, 19.931], [4.192, 3.526, 23.122], [6.777, 5.278, 22.026], [4.151, 9.124, 19.36], [0.4, 7.005, 19.215], [5.66, 7.026, 21.732], [0.093, 1.775, 23.542], [0.093, 8.777, 23.544], [9.368, 0.2, 19.509], [6.933, 5.337, 19.97], [0.462, 1.788, 16.93], [9.055, 9.792, 13.416], [1.812, 5.49, 19.884], [2.939, 0.026, 21.533], [5.34, 8.774, 23.547], [2.878, 10.092, 17.312], [9.444, 3.525, 23.122], [5.43, 7.725, 15.672], [1.526, 5.28, 22.02], [7.247, 3.776, 17.722], [1.385, 4.902, 12.253], [9.481, 2.175, 19.116], [1.53, 1.777, 22.019], [0.408, 7.029, 21.729], [2.919, 8.301, 15.595], [6.78, 1.776, 22.027], [6.842, 1.703, 19.956], [2.835, 7.153, 18.009], [4.226, 8.541, 17.24], [7.613, 7.165, 19.247], [5.664, 3.526, 21.735], [4.066, 1.414, 19.206], [1.529, 8.778, 22.017], [0.414, 0.027, 21.728], [0.091, 5.277, 23.544], [5.338, 5.277, 23.548], [6.371, 5.155, 15.55], [2.859, 3.149, 19.332], [9.442, 7.026, 23.122], [8.19, 0.02, 21.541], [9.322, 5.633, 19.175], [0.462, 0.182, 18.298], [6.762, 8.874, 19.953], [2.442, 10.38, 19.233], [2.937, 3.528, 21.538], [9.447, 0.023, 23.121], [8.151, 5.278, 23.495], [8.153, 1.778, 23.496], [5.343, 4.509, 17.22], [2.897, 5.282, 23.491], [8.015, 0.004, 18.137], [5.763, 9.963, 17.388], [6.778, 8.776, 22.025], [2.933, 7.035, 21.536], [0.412, 3.528, 21.729], [2.901, 1.779, 23.49], [4.189, 7.028, 23.12], [5.341, 1.776, 23.548], [3.822, 6.553, 19.582], [1.656, 1.672, 20.019], [8.151, 8.775, 23.498], [8.298, 3.799, 19.385], [5.486, 6.927, 18.39], [2.811, 6.406, 13.958], [7.117, 9.378, 12.925], [0.766, 8.43, 12.556], [3.618, 2.492, 15.044], [9.644, 7.916, 13.245], [9.338, 2.378, 15.977], [7.049, 6.887, 15.466], [0.718, 5.172, 15.474], [1.961, 10.07, 15.43], [8.975, 0.696, 14.658], [3.698, 5.209, 16.389], [7.614, 10.293, 15.53], [8.025, 3.823, 15.853], [7.666, 8.033, 17.105], [4.18, 7.828, 14.087], [10.222, 7.511, 14.886], [9.368, 8.351, 19.396], [3.103, 8.486, 11.165], [8.649, 5.722, 16.081]]}, "structure_after_r2SCAN": {"cell_angstrom": [10.5, 10.5, 29.0], "elements": "O Si Si Si O O O Si O O O Si Si O Si O Si Si Si O Si O O Si O O O Si Si O O O O O Si O O Si O O Si O O O O Si O O Si O O O O Si O Si O O O Si Si O O Si O O O O O O O O Hf O O Hf O O O O Hf O O Hf Hf O Hf O O O Hf O Hf O O O O O Hf O Hf O O O Hf O O Hf O O Hf Hf O O Hf O O O O Hf Hf O O O O Hf O Hf O O Hf O O O Hf O O O Hf O Hf O O Hf O O Mg O Ti Ti O Ti O Mg Ti O O Mg O Mg O O O O", "tags": "11100011111001000110111001011001110001011000001100101011000001110010000121212211121221122211111221212111221211112122221122111122221211222222112111111111111111111111", "positions_angstrom": [[4.263, 5.518, 12.05], [5.468, 4.89, 11.13], [6.348, 7.362, 9.447], [1.159, 3.825, 6.241], [6.919, 7.622, 6.257], [6.469, 1.469, 6.478], [10.201, 4.278, 10.209], [10.316, 4.882, 11.711], [4.502, 1.388, 13.961], [7.79, 2.275, 10.89], [2.694, 10.188, 13.191], [8.874, 3.632, 6.566], [10.361, 4.846, 8.742], [9.219, 3.963, 12.504], [3.841, 4.795, 6.045], [1.033, 4.197, 7.828], [7.846, 0.888, 7.155], [8.094, 0.775, 10.329], [4.248, 9.496, 10.347], [4.77, 3.497, 5.646], [10.09, 6.004, 15.513], [9.726, 0.788, 10.322], [7.384, 10.183, 11.205], [8.081, 8.376, 7.14], [1.217, 0.791, 8.478], [9.79, 6.404, 11.933], [1.856, 8.238, 7.658], [7.349, 9.413, 16.569], [0.429, 0.021, 9.64], [8.982, 2.022, 6.86], [10.392, 9.069, 9.11], [6.405, 6.112, 10.52], [4.418, 0.33, 11.297], [7.678, 7.516, 13.54], [2.26, 1.358, 7.375], [3.602, 4.779, 7.644], [3.718, 9.927, 8.868], [2.84, 4.994, 12.76], [2.317, 4.683, 5.452], [1.612, 3.096, 17.528], [7.827, 3.098, 12.26], [7.567, 8.204, 8.7], [1.594, 2.268, 6.226], [10.159, 4.002, 5.615], [4.715, 6.122, 5.723], [6.066, 3.047, 6.529], [5.188, 9.382, 13.292], [5.493, 8.507, 10.191], [0.318, 7.854, 8.134], [0.245, 6.421, 8.908], [1.509, 10.429, 10.838], [8.157, 9.908, 6.599], [2.09, 1.604, 15.421], [4.162, 3.597, 8.586], [3.122, 3.669, 13.621], [4.296, 0.17, 12.936], [7.372, 3.883, 6.004], [3.384, 2.216, 8.187], [7.768, 0.681, 8.741], [3.17, 9.232, 7.492], [5.41, 7.195, 6.733], [4.474, 4.027, 10.122], [4.367, 2.755, 16.755], [1.964, 9.379, 11.933], [5.585, 6.609, 8.248], [2.811, 0.039, 6.598], [6.494, 4.064, 12.091], [9.612, 7.793, 7.013], [8.996, 4.578, 7.889], [4.389, 8.449, 6.801], [5.712, 3.369, 8.101], [7.831, 2.202, 13.637], [4.198, -0.221, 22.68], [4.209, 4.565, 18.824], [5.671, -0.22, 21.295], [5.83, -0.107, 18.945], [2.906, 8.536, 23.052], [8.191, 6.778, 21.1], [0.379, 6.595, 16.842], [0.058, 0.086, 15.333], [2.243, 6.204, 15.609], [8.194, 3.279, 21.102], [1.53, 8.384, 19.515], [4.199, 3.279, 22.682], [6.783, 5.032, 21.586], [4.193, 8.749, 18.94], [0.374, 6.72, 18.816], [5.666, 6.78, 21.292], [0.1, 1.529, 23.103], [0.099, 8.53, 23.105], [9.437, -0.186, 19.131], [6.902, 5.062, 19.514], [0.39, 1.684, 16.821], [9.148, 9.822, 13.179], [1.764, 5.41, 19.482], [2.945, -0.22, 21.094], [5.346, 8.528, 23.108], [2.978, 9.954, 16.937], [9.45, 3.279, 22.683], [5.436, 7.524, 15.226], [1.532, 5.034, 21.581], [7.151, 3.542, 17.278], [1.428, 4.768, 11.982], [9.514, 1.901, 18.604], [1.536, 1.531, 21.579], [0.415, 6.782, 21.29], [2.912, 8.17, 15.202], [6.786, 1.529, 21.588], [6.878, 1.532, 19.508], [2.82, 6.985, 17.523], [4.239, 8.347, 16.761], [7.63, 6.868, 18.812], [5.67, 3.28, 21.296], [4.175, 0.995, 18.886], [1.535, 8.532, 21.578], [0.42, -0.219, 21.289], [0.097, 5.031, 23.105], [5.344, 5.031, 23.108], [6.295, 4.987, 15.198], [3.115, 2.818, 18.728], [9.448, 6.78, 22.682], [8.197, -0.227, 21.102], [9.266, 5.392, 18.759], [0.518, -0.123, 17.986], [6.763, 8.56, 19.53], [2.505, 10.107, 18.855], [2.943, 3.282, 21.098], [9.453, -0.223, 22.682], [8.157, 5.032, 23.056], [8.159, 1.532, 23.057], [5.338, 4.57, 17.008], [2.903, 5.036, 23.052], [7.99, -0.264, 17.812], [5.782, 9.726, 16.968], [6.784, 8.53, 21.586], [2.939, 6.789, 21.096], [0.418, 3.282, 21.29], [2.907, 1.532, 23.051], [4.196, 6.782, 22.681], [5.347, 1.529, 23.108], [3.735, 6.506, 19.177], [1.78, 1.448, 19.549], [8.157, 8.529, 23.058], [8.213, 3.441, 18.925], [5.494, 6.595, 17.867], [2.689, 6.339, 13.636], [7.118, 9.428, 12.926], [0.844, 8.466, 12.532], [3.516, 2.566, 15.043], [9.656, 7.892, 13.008], [9.356, 2.247, 15.747], [7.04, 6.675, 15.049], [0.71, 4.99, 14.996], [1.985, 10.012, 15.171], [9.071, 0.637, 14.465], [3.687, 5.002, 15.932], [7.64, 10.134, 15.177], [7.92, 3.556, 15.354], [7.676, 7.806, 16.699], [4.157, 7.689, 13.612], [10.16, 7.377, 14.634], [9.364, 8.149, 19.024], [3.192, 8.548, 11.234], [8.613, 5.467, 15.647]]}, "run_times": ["melt and quench of 2 cells with the learned potential PET-MAD, 64 runs (164 atoms): 3,174 to 5,339 s each on 4 vCPUs (AMD EPYC, Intel Xeon).", "r²SCAN relaxation, 128 runs (164 atoms): 105 to 850 s each on 16 vCPUs (AMD EPYC, Intel Xeon).", "HSE06 single point, 4 runs (164 atoms): 424 to 1,184 s each on 16 vCPUs (AMD EPYC, Intel Xeon)."]}